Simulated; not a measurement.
{"formula": "Cs3AuF6", "space_group": "P4/mnc", "property": "Bader charges", "method": {"name": "r²SCAN, with Bader's analysis of the density", "program": "our DFT code", "known_error": "In our tests on over 100 crystals, our DFT code's and VASP's mean charges of an element differed by 0.01 e in the median, and by about 0.3 e at most, in perchlorates, where our DFT code's match a calculation with all the electrons."}, "notes": ["Sites are numbered by element in the order of the structure's list, and are given only where an element's atoms differ by 0.05 e or more.", "A Bader charge is not an oxidation state: in a salt it's usually smaller, and in an alloy it also counts how the atoms share the space.", "Our own script averages the atoms' charges, and gives any maximum of the density on a bond between two like atoms of a non-metal or metalloid to those atoms.", "The values leave out spin–orbit coupling.", "The remaining notes are on the crystal's structure and ground state.", "In our tests on compounds of Rh, Ir, Pd, Pt or Au with oxygen or a halogen, the gap in r²SCAN was typically 30 to 50% narrower than HSE06's, which may itself be too wide."], "values": {"mean_charges_e": {"Cs": 0.92, "Au": 1.53, "F": -0.71}, "charges_of_unlike_sites_e": {"F1": -0.88, "F2": -0.63}, "mean_basin_volumes_Å3": {"Cs": 36.3, "Au": 17.7, "F": 16.4}}, "structure": {"cell": {"a": 6.268, "c": 11.473}, "sites": [["Cs", "2a", 0, 0, 0], ["Cs", "4d", 0, 0.5, 0.25], ["Au", "2b", 0, 0, 0.5], ["F", "4e", 0, 0, 0.2489], ["F", "8h", 0.1976, 0.4391, 0]], "relaxed_in": "r²SCAN", "starting_structure": "a calculated one from the Alexandria database"}, "ground_state": {"method": "r²SCAN", "program": "our DFT code", "energy_above_hull_meV_per_atom": 15, "magnetic_order": "none"}, "run_times": {"this_property": ["Our DFT code, r²SCAN single point with Bader charges (20 atoms, 100 k-points): 41 s on 4 vCPUs (Intel Xeon)."]}}